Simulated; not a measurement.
{"formula": "Be2(BO3)Cl", "space_group": "R-3c", "property": "refractive index and optical absorption", "method": {"name": "r²SCAN by independent particles, moved to HSE06's gap, without excitons, local fields, phonons or spin–orbit coupling", "program": "dft", "known_error": "In our tests on 54 crystals with direct gaps over 1.2 eV, it missed the refractive index measured below the gap by 3% on average, while Abbe numbers were about a quarter too high, and absorption near the edge was often only half the measured."}, "notes": ["The onsets share the error of HSE06's gap. In our tests on 19 crystals other than halides to which it gave over 6 eV, HSE06 missed the measured gap, mostly an edge of absorption, by 0.65 eV on average, and was usually too narrow.", "The remaining notes are on the crystal's structure and ground state.", "The gap in r²SCAN is typically 20 to 30% too narrow, by our tests."], "structure": {"cell": {"a": 4.432, "c": 31.105}, "sites": [["Be", "12c", 0, 0, 0.0684], ["B", "6a", 0, 0, 0.25], ["O", "18e", 0.3092, 0, 0.25], ["Cl", "6b", 0, 0, 0]], "relaxed_in": "r²SCAN", "starting_structure": "a calculated one, made by putting other elements into a structure from the Materials Project or the Crystallography Open Database and relaxing it with the learned potential PET-OMat"}, "values": {"refractive_index_at_long_wavelengths": 1.58, "electronic_permittivity": 2.5, "refractive_index_at_589_nm": 1.59, "refractive_index_at_589_nm_by_polarisation": {"across c": 1.58, "along c": 1.61}, "birefringence_at_long_wavelengths": 0.025, "birefringence_at_589_nm": 0.027, "abbe_number": 69, "onset_of_direct_absorption_at_1_per_μm_eV": 7.52, "onset_above_band_gap_eV": 0.11, "onset_of_direct_absorption_at_10_per_μm_eV": 8.39, "direct_absorption_at_589_nm_per_μm": 0, "efficiency_of_an_ideal_solar_cell_0.5_μm_thick_by_direct_absorption_percent": 0.0}, "ground_state": {"method": "r²SCAN", "program": "dft", "energy_above_hull_meV_per_atom": 0, "magnetic_order": "none"}, "notes_on_the_results": {"notes": ["Every transition is moved up by 0.87 eV, which makes the least direct gap 7.40 eV, as in HSE06. That is also its band gap.", "The transition across r²SCAN's least direct gap, at Γ, is allowed: its Kane energy 2|p|²/m is 1.62 eV, as a mean over polarisations (2.4 across c and 0.00 along c). That is summed over the 2 transitions within about 0.03 eV of the lowest.", "Some polarisation reaches 1 per μm at 7.46 eV, and at 8.28 eV all of them do, a spread of 0.82 eV. By axis, it is first reached at 7.46 eV across c and 8.28 eV along c.", "Up to 14 eV, the mean ε₂, smoothed by 0.1 eV, has peaks of 3.3 at 10.2 eV, 4.0 at 11.2 eV and 2.9 at 13.1 eV."]}, "run_times": {"this_property": ["HSE06 single point with band energies (14 atoms, 49 k-points, bands at 3 k-points): 12 s on 16 vCPUs (Intel Xeon).", "r²SCAN single point with independent-particle optics (14 atoms, 100 k-points, 77 bands, k·p interpolation between the k-points): 20 s on 4 vCPUs (AMD EPYC).", "r²SCAN single point with independent-particle optics (14 atoms, 100 k-points, 1 k-point for the optics, 31 empty bands): 7 s on 4 vCPUs (AMD EPYC).", "Together these used 5.0 vCPU-minutes."]}}